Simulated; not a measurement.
{"formula": "Fe2MnGa", "space_group": "I4/mmm", "property": "electric field gradients and quadrupole couplings", "method": {"name": "r²SCAN", "program": "dft", "known_error": "In our tests on 74 crystals, none a known magnet or with a U, 83 quadrupole couplings lay typically 10% from the measured ones, but small ones can be far off, and in four salts with nearly degenerate d orbitals Fe's Mössbauer splittings were mostly 1.6 to 3 times too large."}, "notes": ["The gradients are for atoms at rest. Vzz is the tensor's principal value of largest size. A coupling is the size of eQVzz/h, for the isotope's tabulated quadrupole moment Q (Stone, IAEA, INDC(NDS)-0833, 2021).", "The gradients are those of the magnetic state, whose order, uneven filling of the orbitals or slight distortion can give a site a gradient or an asymmetry that the structure's symmetry forbids. Where it makes a site's atoms differ, the largest is given. An NQR line leaves out the hyperfine field of that order, which would split it.", "The remaining notes are on the crystal's structure and ground state.", "r²SCAN puts the magnetic metals Cr, Fe and Co too low in energy beside many of their compounds, so one that has been made can seem unstable, most of all where that element is among its competing phases.", "r²SCAN can give a metal moments that are too large, or that the real one lacks, and can choose the wrong order."], "caution": "Some of these results are doubtful; see the notes after them.", "values": {"sites": {"Fe": {"Vzz_1e21_V_per_m2": -1.61, "asymmetry": 0.49}, "Mn": {"Vzz_1e21_V_per_m2": -3.09, "asymmetry": 0.0, "isotope": "55Mn", "quadrupole_coupling_size_MHz": 24.6, "highest_NQR_line_MHz": 7.39}, "Ga": {"Vzz_1e21_V_per_m2": -0.9, "asymmetry": 0.0, "Vzz_axis": "along c", "isotope": "69Ga", "quadrupole_coupling_size_MHz": 3.72, "highest_NQR_line_MHz": 1.86}}}, "structure": {"cell": {"a": 3.628, "c": 7.751}, "sites": [["Fe", "4d", 0, 0.5, 0.25], ["Mn", "2a", 0, 0, 0], ["Ga", "2b", 0, 0, 0.5]], "relaxed_in": "r²SCAN", "starting_structure": "a calculated one from the Materials Project"}, "ground_state": {"method": "r²SCAN", "program": "dft", "energy_above_hull_meV_per_atom": 88, "magnetic_order": "antiferromagnetic", "kind_of_order_is_decided_in_this_method": false}, "notes_on_the_results": {"notes": ["By Löwdin's projections, Ga's p orbital along the axis of Vzz holds 1.07 electrons, and the two across it 0.96 each on average. These counts move charge from anions to cations, so they compare only between sites with like neighbours, and to about 0.03 electron. In our tests an imbalance of under 0.2 electron followed the gradient poorly.", "At Fe and Mn, a coarser mesh of k-points may change the gradient by up to a quarter, or by 0.04 × 10²¹ V/m² where it is small.", "The remaining notes are on the crystal's structure and ground state.", "The crystal's relaxation began in space group Fm-3m with 4 atoms in the primitive cell, and didn't keep that symmetry.", "The magnetic order is undecided, since a start with parallel spins from this structure ends lower.", "Relaxed from the crystal's structure, a start with parallel spins ends as low or lower, so the magnetic order is in doubt."]}, "run_times": {"this_property": ["r²SCAN single point with electric field gradients, 2 runs (8 atoms, spin-polarised): 68 s (1,800 k-points) and 2.4 min (3,888 k-points) on 16 vCPUs (AMD EPYC).", "r²SCAN single point (8 atoms, 968 k-points, spin-polarised): 2.4 min on 4 vCPUs (AMD EPYC).", "Together these used 65 vCPU-minutes."]}}